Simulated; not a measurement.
{"formula": "YbCu4Cd", "space_group": "F-43m", "property": "optical response and colour of a metal", "method": {"name": "r²SCAN", "program": "dft", "known_error": "In our tests on 21 metals, its reflectance near 633 nm missed the measured one by 4 percentage points in the median, but by 19 to 28 in copper, TiN and AuAl₂, and in an earlier test by 38 in VN."}, "notes": ["The spectrum is that of independent particles, without local fields or spin–orbit coupling. The free electrons' damping isn't calculated, but taken as 0.1 eV. The transitions between bands are smeared by 0.1 eV, and their lifetimes, which would smooth peaks and dips, are left out.", "A reflectance is a flat surface's at normal incidence, and the colour is that of its mirror reflection in daylight. They and ε are means over polarisations. The film is free-standing and has that mean ε, and the sunlight is AM1.5G. The sphere is far smaller than the wavelength, and a value for a range is a mean over photon energy.", "r²SCAN puts the filled d bands of Cu too high, so any transitions from them begin too low, in a true metal by some tenths of an eV. Correlation, which makes the electrons of a narrow f band heavier, is left out, so the real plasma energies are probably lower. r²SCAN misplaces the f levels of Yb, so the transitions from or to them are unreliable.", "The lowest plasmon is taken as the first energy at which ε₁ rises through zero with an ε₂ under 2, or under 5 if that zero is sharp. The strongest peak of energy loss can lie far higher. Over 8 eV ε₁ often grazes zero, so the plasmon can be many eV wide, and another zero could have counted. Its energy hasn't been tested against measurement.", "The remaining notes are on the crystal's structure and ground state.", "r²SCAN binds trivalent Yb too weakly, by about 0.6 eV for each Yb atom beyond its usual error, and divalent YbCl₂ by 0.4, in our tests against measurement. It also puts Yb's filled 4f levels too high, which narrows the gap of a compound of divalent Yb or closes it."], "caution": "The crystal's structure or ground state is in some doubt; see the notes after the results.", "values": {"unscreened_plasma_energy_of_free_electrons_eV": 4.14, "lowest_plasmon_eV": 9.0, "interband_onset_eV": null, "reflectance_percent": {"450 nm": 56, "550 nm": 59, "633 nm": 57, "650 nm": 57}, "permittivity_at_633_nm": {"ε1": -4.0, "ε2": 18}, "interband_ε2": {"0.5 eV": 116, "0.75 eV": 60, "1 eV": 32, "1.25 eV": 16, "1.5 eV": 11, "2 eV": 17, "3 eV": 8.0, "5 eV": 4.0}, "plasmonic_quality_−ε1/ε2_at_633_nm": 0.23, "colour_CIELAB": {"L*": 81, "a*": -3, "b*": 2, "C*": 4}, "sunlight_absorbed_by_an_opaque_piece_percent": 35, "daylight_through_a_10_nm_film_percent": 26, "absorption_of_a_small_sphere_in_water_um2_per_um3": {"400 to 700 nm": 22, "700 to 1350 nm": 6.3}, "mean_interband_ε2_from_800_to_2500_nm": 40}, "structure": {"cell": {"a": 7.13}, "sites": [["Yb", "4a", 0, 0, 0], ["Cu", "16e", 0.6242, 0.6242, 0.6242], ["Cd", "4c", 0.25, 0.25, 0.25]], "relaxed_in": "r²SCAN", "starting_structure": "a measured one from the Crystallography Open Database"}, "ground_state": {"method": "r²SCAN", "program": "dft", "energy_above_hull_meV_per_atom": 0, "magnetic_order": "none"}, "notes_on_the_results": {"notes": ["The mean ε₁ first rises through zero at 3.47 eV, but with an ε₂ of 7.9 that is too damped to count as a plasmon. The lowest zero that is sharp, or has little loss, is the plasmon at 9.00 eV.", "Up to 8 eV, the mean ε₂ of the transitions between bands has local peaks of 18 at 1.9 eV, 11 at 4.1 eV and 5.0 at 6.0 eV. It is already over 1 at 0.3 eV, the lowest energy that is looked at, so no onset is given. A clear window, in which it stays under 1 just above the plasmon, is looked for only where the plasmon lies under 5 eV.", "Between 0.5 and 5 eV, a small sphere of it in water absorbs with its most prominent peak at 3.16 eV, where its cross-section for each volume is 47 μm² per μm³ and ε is −2.4 + 7.1i. By 5 eV that cross-section has risen further, to 132. The sphere's plasmon needs ε₁ near −3.5 and a small ε₂.", "The remaining notes are on the crystal's structure and ground state.", "Spin–orbit coupling takes the ground state's density of states at the Fermi level from 0.72 to 0.89 per eV per atom. So large a change may come from a sharp peak, and is then unreliable."]}, "run_times": {"this_property": ["r²SCAN single point with independent-particle optics (6 atoms, 9×9×9 k-mesh, 34 empty bands): 18 min on 4 vCPUs (AMD EPYC)."]}}